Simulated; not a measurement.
{"formula": "Li2TaO3", "space_group": "C2/m", "property": "Seebeck coefficient against doping and temperature", "of": {"carriers": "holes"}, "method": {"name": "Boltzmann equation at a constant relaxation time, on HSE06's bands with spin–orbit coupling, as our own script fitted them to its levels and r²SCAN's", "program": "The DFT code and BoltzTraP2 26.3.1", "known_error": "In our tests on 16 doped crystals with gaps under 1 eV in r²SCAN, it missed 66 measured coefficients by 20 μV/K in the median, and nine in ten by under 70."}, "notes": ["BoltzTraP2 interpolated the bands from 338 k-points that symmetry leaves distinct, and misses further points near the edges by about 1 meV.", "Each mass is that of one parabolic band with as many holes and the same conductivity or Seebeck coefficient.", "The values without an axis are for grains of all orientations side by side. In so low a symmetry the axes are the conductivity's principal ones, which are found anew at each doping and temperature.", "While one sign of carrier conducts, the coefficient depends on how the relaxation time changes with energy, and not on its length. The second set of values has scattering in proportion to the density of states, which in doped crystals missed measurements by more, nearly always falling short, and sometimes had the wrong sign.", "Doping only moves the Fermi level in the static crystal's bands, which is crude at 10²¹ per cm³. Phonon drag and polarons are left out, and whether the crystal can be so doped or so heated isn't calculated."], "caution": "Some of these results are doubtful; see the notes after them.", "structure": {"cell": {"a": 5.231, "b": 8.78, "c": 5.247, "beta": 108.02}, "sites": [["Li", "2a", 0, 0, 0], ["Li", "2d", 0, 0.5, 0.5], ["Li", "4g", 0, 0.3443, 0], ["Ta", "4h", 0, 0.15, 0.5], ["O", "4i", 0.2545, 0, 0.765], ["O", "8j", 0.2365, 0.1743, 0.274]], "relaxed_in": "r²SCAN", "starting_structure": "a calculated one from the Alexandria database"}, "values": {"net_doping_per_cm3": [1e+18, 1e+19, 1e+20, 1e+21], "seebeck_coefficient_microvolt_per_K": {"300 K": [595, 398, 208, 71], "600 K": [692, 494, 300, 129], "900 K": [742, 549, 353, 168]}, "seebeck_coefficient_with_scattering_by_density_of_states_microvolt_per_K": {"300 K": [538, 341, 157, 29], "600 K": [629, 431, 237, 72], "900 K": [680, 486, 290, 113]}, "seebeck_coefficient_by_axis_microvolt_per_K": {"best conducting": {"300 K": [597, 400, 211, 76], "600 K": [698, 500, 305, 135], "900 K": [753, 556, 359, 174]}, "second": {"300 K": [592, 395, 205, 64], "600 K": [685, 487, 292, 120], "900 K": [733, 540, 344, 160]}, "third": {"300 K": [598, 400, 212, 76], "600 K": [700, 502, 307, 138], "900 K": [729, 558, 361, 177]}}, "conductivity_over_relaxation_time_1e18_per_ohm_m_s": {"300 K": [0.016, 0.16, 1.6, 13], "600 K": [0.014, 0.14, 1.4, 12], "900 K": [0.012, 0.12, 1.2, 11]}, "conductivity_over_relaxation_time_by_axis_1e18_per_ohm_m_s": {"best conducting": {"300 K": [0.023, 0.23, 2.3, 20], "600 K": [0.021, 0.21, 2.1, 19], "900 K": [0.019, 0.19, 1.9, 17]}, "second": {"300 K": [0.021, 0.21, 2.1, 17], "600 K": [0.018, 0.18, 1.8, 15], "900 K": [0.015, 0.15, 1.5, 13]}, "third": {"300 K": [0.0036, 0.036, 0.35, 3.2], "600 K": [0.0033, 0.033, 0.33, 3.0], "900 K": [0.0031, 0.03, 0.3, 2.8]}}, "undoped_seebeck_coefficient_microvolt_per_K": {"900 K": 19}, "undoped_seebeck_coefficient_with_scattering_by_density_of_states_microvolt_per_K": {"900 K": 142}, "undoped_seebeck_coefficient_by_axis_microvolt_per_K": {"best conducting": {"900 K": -113}, "second": {"900 K": 703}, "third": {"900 K": -588}}, "undoped_conductivity_over_relaxation_time_1e18_per_ohm_m_s": {"900 K": 0.0012}, "undoped_conductivity_over_relaxation_time_by_axis_1e18_per_ohm_m_s": {"best conducting": {"900 K": 0.0016}, "second": {"900 K": 0.0011}, "third": {"900 K": 0.00094}}, "undoped_carriers_of_each_sign_per_cm3": {"900 K": 5.1e+16}, "fermi_level_below_the_valence_band_top_eV": {"300 K": [-0.11, -0.05, 0.01, 0.14], "600 K": [-0.29, -0.17, -0.04, 0.12], "900 K": [-0.49, -0.31, -0.13, 0.09]}, "conductivity_mass_in_electron_masses": {"300 K": [1.8, 1.8, 1.8, 2.1], "600 K": [2.0, 2.0, 2.0, 2.3], "900 K": [2.3, 2.3, 2.3, 2.5]}, "seebeck_mass_in_electron_masses": {"300 K": [2.2, 2.2, 2.2, 2.4], "600 K": [2.3, 2.3, 2.4, 2.5], "900 K": [2.4, 2.4, 2.4, 2.4]}, "highest_power_factor_over_relaxation_time_1e10_W_per_m_K2_s": {"300 K": 7.7, "600 K": 21, "900 K": 32}, "doping_at_that_power_factor_per_cm3": {"300 K": 3e+20, "600 K": 8e+20, "900 K": 1e+21}, "seebeck_coefficient_at_that_power_factor_microvolt_per_K": {"300 K": 135, "600 K": 141, "900 K": 168}, "gap_of_these_bands_eV": 1.46}, "ground_state": {"method": "r²SCAN", "program": "dft", "energy_above_hull_meV_per_atom": 103, "magnetic_order": "none"}, "notes_on_the_results": {"notes": ["The bands are r²SCAN's, corrected by a fit to HSE06's own levels at 63 k-points. Near the edges the fit misses a point that is left out of it by about 1 meV, on average.", "The bands have a gap of 1.46 eV, against a gap of 0.68 eV in r²SCAN with spin–orbit coupling.", "Within 0.3 eV of their top, the valence bands have maxima at the zone-boundary point k = (0, 0, 0.5) (one valley). Here k is in the reciprocal axes of the conventional cell. Valleys with a barrier of under 15 meV between them count as one.", "The undoped values hang on the gap, and the coefficient above all on the assumption that electrons and holes have the same relaxation time. At 900 K they hold only for a perfect crystal, since a real one's defects can outnumber so few carriers. At 300 and 600 K the gap is too wide for the sums to give them.", "The highest power factor is sought among the dopings of 10¹⁷ to 10²¹ per cm³ that give the coefficient the carriers' own sign, and leave the Fermi level within 0.5 eV of the gap. At 900 K it is still rising at one of those limits.", "The remaining notes are on the crystal's structure and ground state.", "At its size, the gap in r²SCAN is typically 20 to 40% too narrow, by our tests, and can be under half the real one."]}, "run_times": {"this_property": ["r²SCAN+SOC single point with band energies, 5 runs (12 atoms, 180 k-points): from 7 s (bands at 29 k-points) to 25 s (bands at 124 k-points) on 16 vCPUs, summing to 87 s.", "Gaussian-process model of a hybrid's correction to the bands, 3 runs: 1 s each on 4 vCPUs (AMD EPYC), summing to 3 s.", "HSE06+SOC single point with band energies, 2 runs (12 atoms, 36 k-points, light settings): 37 s (bands at 20 k-points) and 57 s (bands at 28 k-points) on 16 vCPUs (Intel Xeon).", "BoltzTraP2, band interpolation and Boltzmann transport (12 atoms, 3 bands, 338 irreducible k-points): 5 s on 4 vCPUs (AMD EPYC).", "BoltzTraP2, band interpolation and search for valleys (12 atoms, 3 bands, 338 irreducible k-points): 2 s on 4 vCPUs (AMD EPYC).", "Together these used 49 vCPU-minutes."]}}